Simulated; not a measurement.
{"step": "CoI* → Co* + I*", "face": "CoSi₂(111)", "about": "Part of a network of reactions for the thermal atomic layer deposition of CoSi2 on itself. The slab was cut from the crystal at rev-vdW-DF2's lattice (a = 5.349 Å), and is 10.7 Å thick, with its lowest 50% of atoms held and Si outermost. In rev-vdW-DF2 it had the lowest surface energy of 18 endings of 9 low-index faces that aren't polar, each in its smallest cell, at chemical potentials midway between those of the film's equilibria with its two neighbouring solids. In rev-vdW-DF2's tests of this slab with Cl, CO and an adatom, a finer k-mesh than the energies' moved an energy of adsorption by up to 0.02 eV (1.6%), a wider cell (where the site was the same) by 0.01 eV (1.2%), and more held layers by 0.09 eV (7.5%), where the percentages are of those energies' mean size.", "method": "Plane-wave PAW DFT in our DFT code. rev-vdW-DF2 made the structures and vibrations, from starts that learned potentials proposed, and r²SCAN+rVV10, optB88-vdW and RPBE are single points on those structures. optB88-vdW is close kin to rev-vdW-DF2, so their agreement shows little, and RPBE has no dispersion, so it binds large fragments too weakly. A star marks what is adsorbed. Each fragment is alone in its cell on a clean face, where a film that grows is crowded and rough. Energies are electronic, with no zero-point energy unless they say so. The slab is Co36Si72, with its lowest 54 atoms held, in a cell of 1.12 nm² by 27.5 Å, with a dipole correction. Its k-mesh is 2×2 shifted for structures and 3×3 shifted for energies, which are extrapolated from a Gaussian smearing of 0.2 eV. Each energy had a search for lower electronic states. rev-vdW-DF2's also tested for a magnet, and the other methods have spin only where it found one. Wavenumbers are with the slab held still, so by the reduced mass the stretch of a bond to one of its atoms is too low, by up to about half where that atom is much the lighter. Reactants and products are each at their lowest found, and apart, from runs that aren't among those timed here. Atoms count as bonded within 1.22 times the sum of their covalent radii plus 0.1 Å, and hollows of different stacking aren't told apart.", "search": "The learned potential PET-MAD began 18 scans and 40 guesses with the bonds half made, and refined the lowest, which it also tried at 24 other places. Another learned potential climbed from 32 copies of the lowest tops. DFT tried 3 of the lowest paths, and a lower one may exist. Moves between sites and conformers are taken to be faster than the step. One calculator jumped between all these structures, which is the likely cause of any warning on its trajectory's energy.", "known_errors": ["Against 15 barriers of small molecules on Ru, Rh, Ir and NiAl, derived from measurements (three are those of functionals that match molecular beams, one of them RPBE), the mean absolute error was 0.41 eV (46% of the mean size) in rev-vdW-DF2, 0.50 (55%) in r²SCAN+rVV10, 0.35 (39%) in optB88-vdW and 0.16 (18%) in RPBE. On average rev-vdW-DF2 put the 7 from the gas 0.56 eV (77%) too low, the 5 splittings on the surface 0.29 eV (31%) too low and the 3 recombinations 0.28 eV (22%) too high. In rev-vdW-DF2, 29 differences between them of over 0.2 eV (0.87 on average) were 58% off, and 86% had the right sign. So rev-vdW-DF2 missed our pass mark (0.2 eV and 25%, with differences under 50% off and 85% right in sign). RPBE met it. Trends between faces are barely tested. No measured case had a halogen, a precursor or a large ligand, or was on Mo or a silicide.", "In all 26 whole reactions that were checked against tabulated enthalpies (of metal halides, carbonyls and RuO₄), all four methods put the way from the gaseous precursor to the film too far uphill, by a mean 1.6 to 1.9 eV a molecule (47% to 57% of the mean size). Their spread doesn't show this error, and how it's shared among the steps is unknown.", "A random 162 steps were searched again on PET-MAD alone, about three times as hard and from another seed. In rev-vdW-DF2 its top was over 0.1 eV lower (about 14% of a typical barrier) in 24, and that much higher in 11. Only 10 of the lower ones were converged saddles that lead to the products, and those were at most 0.5 eV lower.", "As a test of the program alone, VASP made r²SCAN+rVV10 single points on the same structures for 1099 steps of smaller fragments without spin. Its barriers differed from our DFT code's by a mean 0.004 eV (0.6% of their mean size), and by at most 0.03."], "outcome": "The top is a saddle that was converged on DFT's forces, with a negative curvature along its mode. DFT relaxations from its two sides gave the structures before and after it. Those could stop at 0.05 eV/Å, so either may be a shelf and no true minimum.", "top_above_the_reactants_eV": {"rev-vdW-DF2": 0.34, "r²SCAN+rVV10": 0.31, "optB88-vdW": 0.33, "RPBE": 0.39, "range": "0.08 eV, 23% of their mean size (0.03 eV without RPBE)"}, "reaction_energy_eV": {"rev-vdW-DF2": -0.05, "r²SCAN+rVV10": -0.35, "optB88-vdW": -0.01, "RPBE": 0.0, "range": "0.35 eV, 341% of their mean size (0.34 eV without RPBE)", "signs": "too near zero to tell"}, "rates": {"about": "By transition-state theory, at kT/h over the highest in free energy of the top and the two sides, with no tunnelling, diffusion or count of equivalent paths. Where two fragments meet, a constant is per site, and is to be multiplied by both coverages. The adsorbate's atoms vibrate harmonically on a rigid slab, with imaginary modes and those under 50 cm⁻¹ raised to that, which understates the entropy of what is loosely bound.", "°C": [200, 300, 400], "forward": {"rev-vdW-DF2_zero_point_change_to_the_top_eV": 0.0, "rev-vdW-DF2_prefactor_over_the_top_at_300_°C_per_s": "1.2e+12", "log10_rate_constant_per_s": {"rev-vdW-DF2": [8.5, 9.1, 9.6], "r²SCAN+rVV10": [8.8, 9.4, 9.8], "optB88-vdW": [8.5, 9.2, 9.6], "RPBE": [7.9, 8.6, 9.1], "range": [0.9, 0.8, 0.7], "range_without_RPBE": [0.3, 0.3, 0.2]}}, "backward": {"rev-vdW-DF2_zero_point_change_to_the_top_eV": 0.0, "rev-vdW-DF2_prefactor_over_the_top_at_300_°C_per_s": "1.2e+12", "log10_rate_constant_per_s": {"rev-vdW-DF2": [7.9, 8.7, 9.2], "r²SCAN+rVV10": [5.0, 6.3, 7.1], "optB88-vdW": [8.4, 9.1, 9.5], "RPBE": [7.9, 8.6, 9.1], "range": [3.4, 2.8, 2.4], "range_without_RPBE": [3.4, 2.8, 2.4]}}}, "in_rev-vdW-DF2": {"apart": {"CoI*": "Co to 3 Co and 4 Si; I to 1 Si", "Co*": "Co to 3 Co and 4 Si", "I*": "I to 1 Co and 1 Si"}, "along_the_path": {"before": {"eV_against_the_top_on_the_structures_mesh": -0.28, "parting_Co1–I2_Å": 2.6, "bonded": "Co to 3 Co and 4 Si; I to 1 Co and 1 Si"}, "top": {"eV_against_the_top_on_the_structures_mesh": 0.0, "parting_Co1–I2_Å": 4.16, "bonded": "Co to 3 Co and 4 Si; I to 1 Si"}, "after": {"eV_against_the_top_on_the_structures_mesh": -0.03, "parting_Co1–I2_Å": 4.78, "bonded": "Co to 3 Co and 4 Si; I to 1 Si"}}, "at_the_top": {"bonds_to_the_slab_Å": {"Co1–Si(s)": [2.15, 2.28, 2.29, 2.29], "Co1–Co(s)": [2.48, 2.5, 2.5], "I2–Si(s)": [2.54]}, "bader_charge_e": -0.71, "bader_charges_e": {"Co1": -0.33, "I2": -0.38}, "work_function_eV": {"clean": 5.15, "with_it": 5.08}, "d_band_centre_of_the_bonded_atoms_when_clean_eV": -1.26, "largest_move_of_a_slab_atom_Å": 0.19, "wavenumbers_cm-1": "9i 32 121 211 218 232", "structure_Å": "Co1 0.00 0.00 0.58; I2 -3.25 -1.86 2.40; Si(s) 0.00 0.00 -1.58; Co(s) -1.89 -1.09 -0.59; Co(s) 1.88 -1.09 -0.65; Co(s) 0.00 2.18 -0.65; Si(s) 0.03 -2.25 0.17; Si(s) -1.93 1.16 0.16; Si(s) 1.94 1.12 0.17; Si(s) -3.86 -2.23 -0.04"}}, "run_times": ["a search for a fragment's poses with the learned potential PET-MAD (110 atoms): 238 s on 16 vCPUs (AMD EPYC).", "a search for a step's saddles with the learned potential PET-MAD (110 atoms): 868 s on 16 vCPUs (AMD EPYC).", "rev-vdW-DF2 search for a saddle and its ends in our DFT code, with the learned potential PET-MAD choosing the steps, 2 runs (110 atoms): 872 to 991 s each on 16 vCPUs (AMD EPYC).", "rev-vdW-DF2 relaxation of a slab in our DFT code (108 atoms): 32 s on 16 vCPUs (AMD EPYC).", "rev-vdW-DF2 single point on a slab in our DFT code, with a search for lower electronic states, 3 runs (108 to 110 atoms): 19 to 1,040 s each on 16 vCPUs (AMD EPYC).", "r²SCAN+rVV10 single point on a slab in our DFT code, with a search for lower electronic states, 2 runs (108 to 110 atoms): 115 to 223 s each on 16 vCPUs (AMD EPYC).", "optB88-vdW single point on a slab in our DFT code, with a search for lower electronic states, 2 runs (108 to 110 atoms): 45 to 84 s each on 16 vCPUs (AMD EPYC).", "RPBE single point on a slab in our DFT code, with a search for lower electronic states, 2 runs (108 to 110 atoms): 34 to 65 s each on 16 vCPUs (AMD EPYC).", "searches for saddles and their ends with a learned potential, and not DFT (110 atoms): 19 s on one shared H100.", "rev-vdW-DF2 force constants of an adsorbate by finite differences in our DFT code (110 atoms): 241 s on 16 vCPUs (AMD EPYC)."]}